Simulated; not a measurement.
{"formula": "Cs3BiF6", "space_group": "P2_1/c", "property": "refractive index and optical absorption", "method": {"name": "r²SCAN by independent particles, moved to HSE06's gap, without excitons, local fields, phonons or spin–orbit coupling", "program": "dft", "known_error": "In our tests on 54 crystals with direct gaps over 1.2 eV, it missed the refractive index measured below the gap by 3% on average, while Abbe numbers were about a quarter too high, and absorption near the edge was often only half the measured."}, "notes": ["The onsets share the error of HSE06's gap. In our tests on 56 compounds of Tl, Pb or Bi, HSE06 without spin–orbit coupling missed the measured gap by 0.5 eV on average, and was usually too wide.", "Coordinates of k are in the reciprocal axes of the conventional cell.", "The remaining notes are on the crystal's structure and ground state.", "Without spin–orbit coupling, the gap in r²SCAN of a compound of Pb, Bi or Po can be far wider than the real one, as it is in PbTe and Bi₂Te₃.", "With spin–orbit coupling a gap in r²SCAN is usually too narrow, so it needn't be nearer the real one than the gap without."], "caution": "Some of these results are doubtful; see the notes after them.", "structure": {"cell": {"a": 6.961, "b": 7.217, "c": 12.049, "beta": 125.02}, "sites": [["Cs", "2a", 0, 0, 0], ["Cs", "4e", 0.2322, 0.0459, 0.7477], ["Bi", "2d", 0.5, 0, 0.5], ["F", "4e", 0.1938, 0.1771, 0.4554], ["F", "4e", 0.2631, 0.7464, 0.4331], ["F", "4e", 0.3884, 0.0522, 0.2847]], "relaxed_in": "r²SCAN", "starting_structure": "a calculated one from the Open Quantum Materials Database"}, "values": {"refractive_index_at_long_wavelengths": 1.55, "electronic_permittivity": 2.4, "refractive_index_at_589_nm": 1.57, "birefringence_at_long_wavelengths": 0.004, "birefringence_at_589_nm": 0.004, "abbe_number": 49, "onset_of_direct_absorption_at_1_per_μm_eV": 6.37, "onset_above_band_gap_eV": 0.05, "onset_of_direct_absorption_at_10_per_μm_eV": 6.4, "direct_absorption_at_589_nm_per_μm": 0, "efficiency_of_an_ideal_solar_cell_0.5_μm_thick_by_direct_absorption_percent": 0.0}, "ground_state": {"method": "r²SCAN", "program": "dft", "energy_above_hull_meV_per_atom": 7, "magnetic_order": "none"}, "notes_on_the_results": {"notes": ["Every transition is moved up by 0.88 eV, which makes the least direct gap 6.37 eV, as in HSE06. The band gap in HSE06 is 6.31 eV, and without phonons nothing is absorbed between the two.", "The transition across r²SCAN's least direct gap, at the zone-boundary point k = (0, 0.5, 0.5), is allowed: its Kane energy 2|p|²/m is 1.44 eV, as a mean over polarisations. Several states lie at each end, and the Kane energy is summed over those at one end.", "The polarisations' onsets lie close together: their spread, from where one reaches 1 per μm to where all do, is 0.02 eV.", "Up to 13 eV, the mean ε₂, smoothed by 0.1 eV, has peaks of 2.6 at 7.0 eV and 3.3 at 9.0 eV.", "Spin–orbit coupling, which is left out, narrows the least direct gap by 0.97 eV, and may move the onsets by as much.", "The remaining notes are on the crystal's structure and ground state.", "The crystal lies 7 meV per atom above another structure of this formula, one built by analogy with a form of Cs₃BiCl₆, in space group C2/c."]}, "run_times": {"this_property": ["HSE06 single point with band energies (20 atoms, 12 k-points, bands at 9 k-points): 26 s on 16 vCPUs (Intel Xeon).", "r²SCAN single point with independent-particle optics (20 atoms, 36 k-points, 18-point k-mesh for the optics, 175 bands, k·p interpolation between the k-points): 75 s on 4 vCPUs (Intel Xeon).", "r²SCAN single point with independent-particle optics (20 atoms, 36 k-points, 1 k-point for the optics, 52 empty bands): 39 s on 4 vCPUs (Intel Xeon).", "Together these used 15 vCPU-minutes."]}}